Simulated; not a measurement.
{"step": "Al(CH3CH(CH2)CH3)F2* → AlF2* + CH3CH(CH2)CH3*", "abbreviations": {"CH3CH(CH2)CH3": "isobutyl, C4H9"}, "face": "γ-TiAl(110)", "about": "Part of a network of reactions for the thermal atomic layer deposition of TiAl on itself. The slab was cut from the crystal at rev-vdW-DF2's lattice (a = 2.808, c = 4.064 Å), and is 8.4 Å thick, with its lowest 57% of atoms held and Al outermost. Its indices are those of the usual four-atom cell, whose a is √2 times that one. In rev-vdW-DF2 it had the lowest surface energy, by only 1 to 3%, of 8 endings of 5 low-index faces that aren't polar, each in its smallest cell, at chemical potentials midway between those of the film's equilibria with its two neighbouring solids. In rev-vdW-DF2's tests of this slab with Cl, CO and an adatom, a finer k-mesh than the energies' moved an energy of adsorption by up to 0.02 eV (1.3%), a wider cell (where the site was the same) by 0.02 eV (1.4%), and more held layers by 0.09 eV (6.0%), where the percentages are of those energies' mean size. The film is taken to be this form of the crystal, though it may grow in another, or be amorphous. The clean slab has no moment in rev-vdW-DF2, but r²SCAN+rVV10 has a magnetic state that is 5 meV an atom lower, which isn't used.", "method": "Plane-wave PAW DFT in our DFT code. rev-vdW-DF2 made the structures and vibrations, from starts that learned potentials proposed, and r²SCAN+rVV10, optB88-vdW and RPBE are single points on those structures. optB88-vdW is close kin to rev-vdW-DF2, so their agreement shows little, and RPBE has no dispersion, so it binds large fragments too weakly. A star marks what is adsorbed. Each fragment is alone in its cell on a clean face, where a film that grows is crowded and rough. Energies are electronic, with no zero-point energy unless they say so. The slab is Al48Ti36, with its lowest 48 atoms held, in a cell of 1.37 nm² by 27.5 Å, with a dipole correction. Its k-mesh is 2×2 shifted for structures and 3×3 for energies, which are extrapolated from a Gaussian smearing of 0.2 eV. Each energy had a search for lower electronic states. rev-vdW-DF2's also tested for a magnet, and the other methods have spin only where it found one. Wavenumbers are with the slab held still, so by the reduced mass the stretch of a bond to one of its atoms is too low, by up to about half where that atom is much the lighter. Reactants and products are each at their lowest found, and apart, from runs that aren't among those timed here. Free molecules and solids were relaxed in rev-vdW-DF2 too, in cells and meshes of their own, and each method has one cutoff for them and the slab. Atoms count as bonded within 1.22 times the sum of their covalent radii plus 0.1 Å, and hollows of different stacking aren't told apart.", "search": "The learned potential PET-MAD began 18 scans and 40 guesses with the bonds half made, and refined the lowest, which it also tried at 24 other places. Another learned potential climbed from 32 copies of the lowest tops. DFT tried 5 of the lowest paths, and a lower one may exist. Moves between sites and conformers are taken to be faster than the step. One calculator jumped between all these structures, which is the likely cause of any warning on its trajectory's energy.", "known_errors": ["Against 15 barriers of small molecules on Ru, Rh, Ir and NiAl, derived from measurements (three are those of functionals that match molecular beams, one of them RPBE), the mean absolute error was 0.41 eV (46% of the mean size) in rev-vdW-DF2, 0.50 (55%) in r²SCAN+rVV10, 0.35 (39%) in optB88-vdW and 0.16 (18%) in RPBE. On average rev-vdW-DF2 put the 7 from the gas 0.56 eV (77%) too low, the 5 splittings on the surface 0.29 eV (31%) too low and the 3 recombinations 0.28 eV (22%) too high. In rev-vdW-DF2, 29 differences between them of over 0.2 eV (0.87 on average) were 58% off, and 86% had the right sign. So rev-vdW-DF2 missed our pass mark (0.2 eV and 25%, with differences under 50% off and 85% right in sign). RPBE met it. Trends between faces are barely tested. No measured case had a halogen, a precursor or a large ligand, or was on Mo or a silicide.", "In all 26 whole reactions that were checked against tabulated enthalpies (of metal halides, carbonyls and RuO₄), all four methods put the way from the gaseous precursor to the film too far uphill, by a mean 1.6 to 1.9 eV a molecule (47% to 57% of the mean size). Their spread doesn't show this error, and how it's shared among the steps is unknown.", "A random 162 steps were searched again on PET-MAD alone, about three times as hard and from another seed. In rev-vdW-DF2 its top was over 0.1 eV lower (about 14% of a typical barrier) in 24, and that much higher in 11. Only 10 of the lower ones were converged saddles that lead to the products, and those were at most 0.5 eV lower.", "As a test of the program alone, VASP made r²SCAN+rVV10 single points on the same structures for 1099 steps of smaller fragments without spin. Its barriers differed from our DFT code's by a mean 0.004 eV (0.6% of their mean size), and by at most 0.03."], "outcome": "The top is a saddle that was converged on DFT's forces, with a negative curvature along its mode. DFT relaxations from its two sides gave the structures before and after it. Those could stop at 0.05 eV/Å, so either may be a shelf and no true minimum.", "top_above_the_reactants_eV": {"rev-vdW-DF2": 0.57, "r²SCAN+rVV10": 0.59, "optB88-vdW": 0.59, "RPBE": 0.58, "range": "0.02 eV, 3% of their mean size (0.02 eV without RPBE)"}, "top_above_the_free_molecule_eV": {"rev-vdW-DF2": -1.47, "r²SCAN+rVV10": -1.71, "optB88-vdW": -1.51, "RPBE": -0.58, "range": "1.13 eV, 86% of their mean size (0.24 eV without RPBE)", "signs": "agree"}, "reaction_energy_eV": {"rev-vdW-DF2": 0.58, "r²SCAN+rVV10": 0.68, "optB88-vdW": 0.6, "RPBE": 0.44, "range": "0.24 eV, 42% of their mean size (0.10 eV without RPBE)", "signs": "agree"}, "rates": {"about": "By transition-state theory, at kT/h over the highest in free energy of the top and the two sides, with no tunnelling, diffusion or count of equivalent paths. Where two fragments meet, a constant is per site, and is to be multiplied by both coverages. The adsorbate's atoms vibrate harmonically on a rigid slab, with imaginary modes and those under 50 cm⁻¹ raised to that, which understates the entropy of what is loosely bound.", "°C": [200, 300, 400], "forward": {"rev-vdW-DF2_zero_point_change_to_the_top_eV": -0.02, "rev-vdW-DF2_prefactor_over_the_top_at_300_°C_per_s": "3.8e+12", "log10_rate_constant_per_s": {"rev-vdW-DF2": [6.7, 7.7, 8.5], "r²SCAN+rVV10": [6.4, 7.5, 8.3], "optB88-vdW": [6.4, 7.5, 8.3], "RPBE": [6.5, 7.6, 8.4], "range": [0.3, 0.2, 0.2], "range_without_RPBE": [0.3, 0.2, 0.2]}}, "backward": {"rev-vdW-DF2_zero_point_change_to_the_top_eV": 0.01, "rev-vdW-DF2_prefactor_over_the_top_at_300_°C_per_s": "7.2e+11", "log10_rate_constant_per_s": {"rev-vdW-DF2": [12.0, 11.9, 11.9], "r²SCAN+rVV10": [12.8, 12.6, 12.5], "optB88-vdW": [11.9, 11.9, 11.9], "RPBE": [10.3, 10.6, 10.8], "range": [2.5, 2.0, 1.7], "range_without_RPBE": [0.9, 0.7, 0.6]}}, "from_the_gas": {"about": "Of an ideal gas that is trapped at every collision, and then either leaves or takes this step, on 15 sites a nm².", "collisions_per_site_and_s_at_10_Pa": [7300.0, 6600.0, 6100.0], "log10_chance_per_collision": {"rev-vdW-DF2": [0.0, 0.0, 0.0], "r²SCAN+rVV10": [0.0, 0.0, 0.0], "optB88-vdW": [0.0, 0.0, 0.0], "RPBE": [-0.2, -0.8, -1.4], "range": [0.2, 0.8, 1.4], "range_without_RPBE": [0.0, 0.0, 0.0]}}}, "in_rev-vdW-DF2": {"apart": {"Al(CH3CH(CH2)CH3)F2*": "Al to 4 Al and 1 Ti; F to 1 Al (×2)", "AlF2*": "Al to 4 Al and 1 Ti; F to 1 Al", "CH3CH(CH2)CH3*": "C to 1 Al"}, "along_the_path": {"before": {"eV_against_the_top_on_the_structures_mesh": -0.03, "parting_Al1–C2_Å": 2.23, "bonded": "Al to 3 Al and 1 Ti; C to 1 Al; F to 1 Al"}, "top": {"eV_against_the_top_on_the_structures_mesh": 0.0, "parting_Al1–C2_Å": 2.77, "bonded": "Al to 4 Al and 1 Ti; C to 1 Al; F to 1 Al"}, "after": {"eV_against_the_top_on_the_structures_mesh": 0.0, "parting_Al1–C2_Å": 3.14, "bonded": "Al to 4 Al and 1 Ti; C to 1 Al; F to 1 Al"}}, "at_the_top": {"bonds_to_the_slab_Å": {"Al1–Ti(s)": [2.65], "Al1–Al(s)": [2.71, 2.72, 2.98, 3.06], "C2–Al(s)": [2.08], "F15–Al(s)": [1.89]}, "own_bonds_Å": {"C2–C5": 1.54, "C5–C7": 1.53, "C5–C11": 1.53, "Al1–F15": 1.85, "Al1–F16": 1.68}, "bader_charge_e": -1.43, "bader_charges_e": {"Al1": 1.17, "C2": -0.68, "C5": 0.08, "C7": 0.03, "C11": 0.01, "F15": -0.97, "F16": -0.89}, "work_function_eV": {"clean": 4.29, "with_it": 4.59}, "d_band_centre_of_the_bonded_atoms_when_clean_eV": 1.13, "largest_move_of_a_slab_atom_Å": 0.3, "wavenumbers_cm-1": "29i 37 65 72 92 104 136 152 176 191 214 237 244 294 335 375 394 462 526 594 768 800 890 936 940 990 1046 1143 1158 1188 1273 1281 1345 1362 1376 1428 1433 1444 1450 2676 2892 2922 2929 2929 2982 2993 3000 3003", "structure_Å": "Al1 0.00 0.00 1.39; C2 -2.03 1.63 2.35; H3 -3.09 1.32 2.44; H4 -1.49 0.92 3.00; C5 -1.82 3.03 2.95; H6 -2.20 3.80 2.22; C7 -2.66 3.23 4.22; H8 -3.73 3.08 4.01; H9 -2.52 4.24 4.63; H10 -2.36 2.50 4.99; C11 -0.35 3.33 3.21; H12 0.06 2.62 3.95; H13 0.25 3.23 2.29; H14 -0.21 4.35 3.60; F15 -1.29 -1.24 1.87; F16 0.89 0.22 2.80; Ti(s) 0.16 0.10 -1.25; Al(s) 2.28 -1.31 -0.01; Al(s) -1.94 -1.39 0.10; Al(s) 2.28 1.49 -0.01; Al(s) -1.93 1.55 0.27"}}, "notes": ["No barrier was sought between the gas and its adsorbed state.", "In r²SCAN+rVV10 the top lies below the reactants or the products, so the barrier is only the rise to the higher of those."], "run_times": ["a search for a fragment's poses with the learned potential PET-MAD (100 atoms): 800 s on 16 vCPUs (Intel Xeon).", "a search for a step's saddles with the learned potential PET-MAD (100 atoms): 1,232 s on 16 vCPUs (AMD EPYC).", "rev-vdW-DF2 search for a saddle and its ends in our DFT code, with the learned potential PET-MAD choosing the steps, 2 runs (100 atoms): 580 to 2,155 s each on 16 vCPUs (AMD EPYC, Intel Xeon).", "rev-vdW-DF2 relaxation of a slab in our DFT code (84 atoms): 24 s on 16 vCPUs (AMD EPYC).", "rev-vdW-DF2 single point on a slab in our DFT code, with a search for lower electronic states, 3 runs (84 to 100 atoms): 22 to 627 s each on 16 vCPUs (AMD EPYC, Intel Xeon).", "r²SCAN+rVV10 single point on a slab in our DFT code, with a search for lower electronic states, 2 runs (84 to 100 atoms): 122 to 175 s each on 16 vCPUs (AMD EPYC).", "optB88-vdW single point on a slab in our DFT code, with a search for lower electronic states, 2 runs (84 to 100 atoms): 37 to 62 s each on 16 vCPUs (AMD EPYC).", "RPBE single point on a slab in our DFT code, with a search for lower electronic states, 2 runs (84 to 100 atoms): 27 to 159 s each on 16 vCPUs (AMD EPYC, Intel Xeon).", "searches for saddles and their ends with a learned potential, and not DFT (100 atoms): 33 s on one shared H100.", "rev-vdW-DF2 force constants of an adsorbate by finite differences in our DFT code, 3 runs (100 atoms): 589 to 2,099 s each on 16 vCPUs (AMD EPYC, Intel Xeon)."]}